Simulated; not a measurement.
{"formula": "SiS2", "space_group": "P2_1/c", "property": "point defect", "of": {"defect": "O on S's site", "site": ["S", "4e", 0.4054, 0.1372, 0.5843]}, "method": {"name": "HSE06 supercell at one k-point, with the atoms held where r²SCAN left them after a search in PBEsol, and corrected for its size", "program": "VASP 6.6.1, with our DFT code for the band gap and the permittivities, and pydefect 0.10.1 for the correction"}, "notes": ["An electron that might trap itself beside it wasn't sought. Only the nearest neighbours are listed, so longer bonds may be left out.", "The remaining notes are on the crystal's structure and ground state.", "The gap in r²SCAN is typically 20 to 30% too narrow, by our tests."], "caution": "Some of these results are doubtful; see the notes after them.", "values": {"host_band_gap_eV": 3.86, "stable_charges": [0], "further_charges_may_be_stable": true, "transition_levels": []}, "structure": {"cell": {"a": 7.39, "b": 7.52, "c": 15.081, "beta": 101.89}, "sites": [["Si", "4e", 0.0591, 0.1406, 0.3365], ["Si", "4e", 0.1966, 0.1294, 0.6645], ["Si", "4e", 0.3653, 0.1295, 0.0009], ["S", "4e", 0.0863, 0.611, 0.9036], ["S", "4e", 0.0894, 0.1276, 0.921], ["S", "4e", 0.2242, 0.6228, 0.2308], ["S", "4e", 0.2554, 0.1409, 0.2495], ["S", "4e", 0.4054, 0.1372, 0.5843], ["S", "4e", 0.4143, 0.6184, 0.5713]], "relaxed_in": "r²SCAN", "starting_structure": "a calculated one from the Materials Project"}, "ground_state": {"method": "r²SCAN", "program": "our DFT code", "energy_above_hull_meV_per_atom": 18, "magnetic_order": "none"}, "notes_on_the_results": {"notes": ["Charges from +2 to −2 were calculated, in a supercell of 72 atoms whose images lie 10.5 Å apart. There, at one mean-value k-point, away from Γ, VASP relaxed 19 defect structures with PBEsol, and then, with r²SCAN, the best at each charge that the defect held. A relaxation stops, often at its first step in the second functional, once it is predicted to gain under 4 meV more in the first or 8 meV in the second, and that gain is counted. One that runs out of steps may have up to 50 meV left. The size correction (after Kumagai and Oba) uses a static permittivity of 5.5 to 6.4 by axis. Of three sites it is on the one that is lowest at a charge of 0, by 0.32 and 0.35 eV in PBEsol. Its other charges were started only there, and on another site its levels may differ. Of the six sites that S has, only three were calculated.", "VASP then ran HSE06 on two of the defect's structures and on the perfect cell, with the atoms held. Those are the states that were stable in r²SCAN or might become so, and the hybrid hasn't tested any other charge. The valence-band top is the perfect cell's highest level, moved by r²SCAN's step from its k-point to the true top, and the gap of 3.9 eV is HSE06's by our DFT code.", "The study in r²SCAN has these doubts. A hole traps itself beside it by 0.28 eV, and in the perfect crystal by 0.19 eV, so the defect hardly binds it, and the energy and levels at a charge of +1 aren't counted. The hybrid ran only on its structures, so a level beside a charge of +1 isn't settled here either.", "The defect is neutral at every Fermi level, with no level found in the gap. No positive state was found to be stable in the gap (though the crossing (+1/0) lies only 0.04 eV inside the valence band). No negative state was found to be stable in the gap.", "Counting from the valence-band top, the study from r²SCAN's energies, in the same gap, has (+1/0) at 0.28 eV. That study's energy at a charge of +1 isn't plain r²SCAN's, whose self-interaction tends to spread a carrier. The trapped hole's energy is taken from its orbital, as calculated in the same structure without that carrier. Not all of that study's levels are settled.", "At a charge of 0, it has 2 Si at 1.65 Å, where S had 2 Si at 2.15 Å, and lies 0.8 Å off the site.", "HSE06 often makes so wide a gap too narrow, by a few tenths of an eV or, in the widest, by over 2 eV, so levels may lie further from one edge or both than is given, and one just inside the true gap may be missed.", "The remaining notes are on the crystal's structure and ground state.", "The crystal lies 18 meV per atom above another structure of this formula, one built by analogy with a form of GeS₂, in space group P2_1/c too, whose strongest bonds, judged by their lengths, form layers.", "Another structure of this formula, a measured one (COD 1010272) in space group Ibam, whose strongest bonds, judged by their lengths, form chains, lies 16 meV per atom below the crystal."], "on_the_method": {"known_error": "This sort of defect wasn't checked systematically, but donors' levels deeper than 0.1 eV were 0.3 eV from measured ones on average, and anion vacancies' 0.5 eV."}}, "run_times": {"this_property": ["Our DFT code, r²SCAN single point (36 atoms, 12 k-points): 10 s on 4 vCPUs (AMD EPYC).", "Our DFT code, HSE06 single point with band energies (36 atoms, 9 k-points, bands at 1 k-point): 1.7 min on 32 vCPUs (AMD EPYC).", "Our DFT code, r²SCAN single point with band energies (36 atoms, 24 k-points, bands at 4 k-points): 14 s on 16 vCPUs (AMD EPYC).", "Our DFT code, r²SCAN DFPT Γ-point phonons, permittivity and Born charges with their ground state (36 atoms, 12 k-points, further k-points of its own for the field's response): 2.0 min on 16 vCPUs (AMD EPYC).", "pydefect, finite-size charge corrections, 24 runs: 2 to 4 s each on 4 vCPUs (AMD EPYC), summing to 69 s.", "Its runs, timed or not, include those on the perfect crystal, and the semilocal search for the defect's structures."]}}